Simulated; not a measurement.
{"series": "C on Al's site in different crystals, at a charge of 0, as a scatterer of heat", "what_changes": "the host, in order of its own conductivity", "about": "These values are gathered from the members' own records, and the series may have further members that aren't given here. A pair of members is compared in the methods that have both. The methods disagree on it if two put it in opposite orders, each by more than any stated margin, and it's otherwise too close to tell if one is within that margin. Signs are counted likewise. A percentage is null where the mean size is within the margin. Agreement between methods doesn't show that they're right.", "quantities": [{"quantity": "the thermal resistivity that 1e20 defects per cm³ add at 300 K, in m K/kW", "methods_and_checks": ["Each value is from VASP's force constants in that method, our T-matrix for one defect, and phono3py's Boltzmann equation, with our own sum over the three lowest branches. HSE06 and PBEsol take part of their force constants from r²SCAN, so the three aren't independent. Scattering by free carriers is left out, and for dopants that give them the measured added resistivity is typically four times r²SCAN's. For other impurities r²SCAN's is typically off by a factor of 1.6, either way. Both missed our pass mark of 1.5. Defects nearly always lower the conductivity, so the tally of signs says little here."], "members": [{"member": "Al2O3", "note": "In r²SCAN the guest has moved 0.7 Å off the site of the Al that it replaces, so it isn't a plain substitution.", "r²SCAN": 4.84, "HSE06": 5.21, "PBEsol": 5.2}, {"member": "AlAs", "r²SCAN": 9.11, "HSE06": 8.34, "PBEsol": 7.59}, {"member": "AlN", "note": "In r²SCAN the guest has moved 0.6 Å off the site of the Al that it replaces, so it isn't a plain substitution.", "r²SCAN": 2.28, "HSE06": 2.29, "PBEsol": 2.6}], "agreement": {"all methods": {"on_each_member's_sign": {"agree": 3, "disagree": 0}, "on_each_pair's_order": {"agree": 3, "disagree": 0}}, "HSE06 against r²SCAN": {"on_each_member's_sign": {"agree": 3, "disagree": 0}, "on_each_pair's_order": {"agree": 3, "disagree": 0}, "mean_difference": -0.13, "mean_absolute_difference_as_percent_of_the_mean_size": 7.1, "mean_absolute_difference_in_changes_between_members_as_percent_of_their_mean_size": 16.7}, "PBEsol against r²SCAN": {"on_each_member's_sign": {"agree": 3, "disagree": 0}, "on_each_pair's_order": {"agree": 3, "disagree": 0}, "mean_difference": -0.28, "mean_absolute_difference_as_percent_of_the_mean_size": 13.6, "mean_absolute_difference_in_changes_between_members_as_percent_of_their_mean_size": 27.5}}}, {"quantity": "the fall in the conductivity, as a mean over directions, at 300 K with 1e20 defects per cm³, in per cent", "methods_and_checks": ["Each value is from VASP's force constants in that method, our T-matrix for one defect, and phono3py's Boltzmann equation, with our own sum over the three lowest branches. HSE06 and PBEsol take part of their force constants from r²SCAN, so the three aren't independent. Scattering by free carriers is left out, and for dopants that give them the measured added resistivity is typically four times r²SCAN's. For other impurities r²SCAN's is typically off by a factor of 1.6, either way. Both missed our pass mark of 1.5. Defects nearly always lower the conductivity, so the tally of signs says little here."], "members": [{"member": "Al2O3", "note": "In r²SCAN the guest has moved 0.7 Å off the site of the Al that it replaces, so it isn't a plain substitution.", "r²SCAN": 15.8, "HSE06": 16.0, "PBEsol": 15.7}, {"member": "AlAs", "r²SCAN": 47.7, "HSE06": 45.4, "PBEsol": 34.9}, {"member": "AlN", "note": "In r²SCAN the guest has moved 0.6 Å off the site of the Al that it replaces, so it isn't a plain substitution.", "r²SCAN": 43.6, "HSE06": 43.4, "PBEsol": 44.5}], "agreement": {"margin": 1.0, "all methods": {"on_each_member's_sign": {"agree": 3, "disagree": 0}, "on_each_pair's_order": {"agree": 2, "disagree": 1}}, "HSE06 against r²SCAN": {"on_each_member's_sign": {"agree": 3, "disagree": 0}, "on_each_pair's_order": {"agree": 3, "disagree": 0}, "mean_difference": -0.767, "mean_absolute_difference_as_percent_of_the_mean_size": 2.5, "mean_absolute_difference_in_changes_between_members_as_percent_of_their_mean_size": 7.8}, "PBEsol against r²SCAN": {"on_each_member's_sign": {"agree": 3, "disagree": 0}, "on_each_pair's_order": {"agree": 2, "disagree": 1}, "mean_difference": -4.0, "mean_absolute_difference_as_percent_of_the_mean_size": 12.9, "mean_absolute_difference_in_changes_between_members_as_percent_of_their_mean_size": 42.9}}}, {"quantity": "the guest's mean stiffness against being moved alone, as a change in per cent from that of the atom that it replaces", "methods_and_checks": ["Each value is from VASP's force constants in that method, our T-matrix for one defect, and phono3py's Boltzmann equation, with our own sum over the three lowest branches. HSE06 and PBEsol take part of their force constants from r²SCAN, so the three aren't independent. Scattering by free carriers is left out, and for dopants that give them the measured added resistivity is typically four times r²SCAN's. For other impurities r²SCAN's is typically off by a factor of 1.6, either way. Both missed our pass mark of 1.5."], "members": [{"member": "Al2O3", "note": "In r²SCAN the guest has moved 0.7 Å off the site of the Al that it replaces, so it isn't a plain substitution.", "r²SCAN": 40.0, "HSE06": 56.0, "PBEsol": 45.0}, {"member": "AlAs", "r²SCAN": -20.0, "HSE06": -9.0, "PBEsol": -6.0}, {"member": "AlN", "note": "In r²SCAN the guest has moved 0.6 Å off the site of the Al that it replaces, so it isn't a plain substitution.", "r²SCAN": -3.0, "HSE06": 10.0, "PBEsol": 12.0}], "agreement": {"margin": 2.0, "all methods": {"on_each_member's_sign": {"agree": 2, "disagree": 1}, "on_each_pair's_order": {"agree": 3, "disagree": 0}}, "HSE06 against r²SCAN": {"on_each_member's_sign": {"agree": 2, "disagree": 1}, "on_each_pair's_order": {"agree": 3, "disagree": 0}, "mean_difference": 13.3, "mean_absolute_difference_as_percent_of_the_mean_size": 63.5, "mean_absolute_difference_in_changes_between_members_as_percent_of_their_mean_size": 8.3}, "PBEsol against r²SCAN": {"on_each_member's_sign": {"agree": 2, "disagree": 1}, "on_each_pair's_order": {"agree": 3, "disagree": 0}, "mean_difference": 11.3, "mean_absolute_difference_as_percent_of_the_mean_size": 54.0, "mean_absolute_difference_in_changes_between_members_as_percent_of_their_mean_size": 16.7}}}]}